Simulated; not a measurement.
{"formula": "Rb2CuTaSe4", "space_group": "Fddd", "property": "orbital make-up of the electronic states", "method": {"name": "r²SCAN+rVV10, with Löwdin's projections of the states", "program": "our DFT code", "known_error": "In our tests on 61 crystals, our DFT code and VASP agreed within 0.05 eV on a centre and 1 point on a share nine times in ten, but another choice of orbitals often changes a share by 10 to 60% of itself, and typically moves a centre by 0.1 eV, or by 0.3 for an early metal's d and 0.7 for a metal's p."}, "notes": ["Our DFT code projects the states on free atoms' orbitals, made orthogonal by Löwdin's method, and our own script averages over energy, so counts and shares are approximate.", "A shell's centre is the mean energy of the middle 80% of its filled states, over all its element's atoms, and its marks are the means around their 10% and 90% points. Its count includes its share of the bonds, so a formally empty shell has one too.", "Energies are from the valence-band top, and states are counted down to −12 eV, or −17 for Rb 4p, Ta 5d and Se 4p. A shell may have gaps between its marks, so its centre is a mean and needn't be a level. Weight in a distant band can pull a mark far out, and the centre too.", "The shares of the highest filled and the lowest empty state are means over any states that are degenerate with them. Those within 0.3 eV can differ, since a flatter band nearby can outweigh that state.", "The rest of the states lies in shells that aren't named, such as most elements' outer s, or in no orbital, as between the atoms. Most metals' empty p shells aren't projected on, so their neighbours' counts and shares take in part of that weight.", "These states are calculated without spin–orbit coupling, which would split Rb 4p, Se 4p and Ta 5d.", "The remaining notes are on the crystal's structure and ground state.", "r²SCAN+rVV10 puts Cu's and Ag's filled d levels too high, so such a compound's gap is typically 0.6 to 1.1 eV too narrow, and can close."], "structure": {"origin_choice": 2, "cell": {"a": 5.737, "b": 13.816, "c": 24.436}, "sites": [["Rb", "16g", 0.125, 0.125, 0.4457], ["Cu", "8a", 0.125, 0.125, 0.125], ["Ta", "8b", 0.125, 0.125, 0.625], ["Se", "32h", 0.1198, 0.2747, 0.9314]], "relaxed_in": "r²SCAN+rVV10", "starting_structure": "a measured one from the Crystallography Open Database"}, "values": {"filled_shells": {"Rb 4p": {"electrons_per_atom": 6.0, "centre_eV": -10.77, "lower_mark_eV": -10.9, "upper_mark_eV": -10.7}, "Cu 3d": {"electrons_per_atom": 9.7, "centre_eV": -1.78, "lower_mark_eV": -3.1, "upper_mark_eV": -0.4}, "Ta 5d": {"electrons_per_atom": 3.8, "centre_eV": null, "lower_mark_eV": null, "upper_mark_eV": -1.1}, "Se 4p": {"electrons_per_atom": 4.7, "centre_eV": -2.25, "lower_mark_eV": -3.8, "upper_mark_eV": -0.4}}, "shares_within_0.3_eV_of_the_valence_band_top_percent": {"Se 4p": 66, "Cu 3d": 30, "Ta 5d": 1, "the rest": 3}, "shares_within_0.3_eV_of_the_conduction_band_bottom_percent": {"Ta 5d": 56, "Se 4p": 27, "Cu 3d": 2, "the rest": 15}, "shares_of_the_highest_filled_state_percent": {"Se 4p": 70, "Cu 3d": 27, "the rest": 2}, "shares_of_the_lowest_empty_state_percent": {"Ta 5d": 63, "Se 4p": 19, "Cu 3d": 1, "the rest": 16}}, "ground_state": {"method": "r²SCAN+rVV10", "program": "our DFT code", "energy_above_hull_meV_per_atom": 0, "magnetic_order": "none"}, "notes_on_the_results": {"notes": ["Part of Ta 5d lies far down, among the s bands, which pull its lower mark down to −8.0 eV, and can pull its centre too, which comes out at −2.69 eV, so neither is given as a value.", "The highest energy at which Rb 4p holds most of the states is −10.61 eV, and the next band begins 5.85 eV above that."]}, "run_times": {"this_property": ["Our DFT code, r²SCAN+rVV10 single point with density of states (16 atoms, 5×5×5 k-mesh, 11×11×11 k-mesh for the density of states): 1.7 min on 16 vCPUs (AMD EPYC)."]}}